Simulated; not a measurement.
{"formula": "Ga3AlO6", "space_group": "R-3", "property": "refractive index and optical absorption", "method": {"name": "r²SCAN by independent particles, moved to HSE06's gap, without excitons, local fields, phonons or spin–orbit coupling", "program": "dft", "known_error": "In our tests on 54 crystals with direct gaps over 1.2 eV, it missed the refractive index measured below the gap by 3% on average, while Abbe numbers were about a quarter too high, and absorption near the edge was often only half the measured."}, "notes": ["The remaining notes are on the crystal's structure and ground state.", "The gap in r²SCAN is typically 20 to 30% too narrow, by our tests."], "structure": {"cell": {"a": 4.929, "c": 26.675}, "sites": [["Ga", "6c", 0, 0, 0.0737], ["Ga", "6c", 0, 0, 0.1784], ["Ga", "6c", 0, 0, 0.3213], ["Al", "6c", 0, 0, 0.4258], ["O", "18f", 0.001, 0.2994, 0.3759], ["O", "18f", 0.0109, 0.6955, 0.1246]], "relaxed_in": "r²SCAN", "starting_structure": "an ordered model of a disordered alloy, made by putting other elements into a structure from the Materials Project or the Crystallography Open Database and relaxing it with the learned potential PET-OMat"}, "values": {"refractive_index_at_long_wavelengths": 1.86, "electronic_permittivity": 3.48, "refractive_index_at_589_nm": 1.89, "refractive_index_at_589_nm_by_polarisation": {"across c": 1.89, "along c": 1.87}, "birefringence_at_long_wavelengths": 0.024, "birefringence_at_589_nm": 0.024, "abbe_number": 57, "onset_of_direct_absorption_at_1_per_μm_eV": 5.46, "onset_above_band_gap_eV": 0.18, "onset_of_direct_absorption_at_10_per_μm_eV": 6.22, "direct_absorption_at_589_nm_per_μm": 0, "efficiency_of_an_ideal_solar_cell_0.5_μm_thick_by_direct_absorption_percent": 0.0}, "ground_state": {"method": "r²SCAN", "program": "dft", "energy_above_hull_meV_per_atom": 21, "magnetic_order": "none"}, "notes_on_the_results": {"notes": ["Every transition is moved up by 1.06 eV, which makes the least direct gap 5.42 eV, as in HSE06. The band gap in HSE06 is 5.28 eV, and without phonons nothing is absorbed between the two.", "The transition across r²SCAN's least direct gap, at Γ, is allowed: its Kane energy 2|p|²/m is 3.12 eV, as a mean over polarisations (4.7 across c and 0.00 along c). That is summed over the 2 transitions within about 0.03 eV of the lowest. Another strong transition lies only 0.12 eV higher, and isn't counted.", "Some polarisation reaches 1 per μm at 5.44 eV, and at 5.52 eV all of them do, a spread of 0.08 eV. By axis, it is first reached at 5.44 eV across c and 5.52 eV along c.", "Up to 12 eV, the mean ε₂, smoothed, has peaks of 3.6 at 9.6 eV and 4.8 at 11.7 eV.", "The onsets share the error of HSE06's gap. In our tests on crystals other than halides to which it gave 4 to 6 eV, HSE06 missed 14 measured band gaps by 0.4 eV on average, nearly always too narrow, and 28 edges of absorption by as much, either way."]}, "run_times": {"this_property": ["HSE06 single point with band energies (20 atoms, 32 k-points, bands at 2 k-points): 15 s on 16 vCPUs (AMD EPYC).", "r²SCAN single point with independent-particle optics, 2 runs (20 atoms, 108 k-points): 6 s (1 k-point for the optics, 31 empty bands) and 5.2 min (48 empty bands) on 4 vCPUs (AMD EPYC).", "Together these used 25 vCPU-minutes."]}}